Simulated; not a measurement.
{"formula": "LiEu2", "space_group": "I4/mmm", "property": "Mössbauer parameters", "of": {"nucleus": "151Eu"}, "method": {"name": "r²SCAN", "program": "dft", "known_error": "In our tests its isomer shifts missed 26 measured ones by 1.3 mm/s on average, of a range of 14."}, "notes": ["The parameters are for atoms at rest. Velocities are for the γ ray of 21.54 keV. The coupling is eQVzz, for the ground level's tabulated quadrupole moment Q of +903 mb (Stone, IAEA, INDC(NDS)-0833, 2021).", "The isomer shift is against EuF₃, from the density at the nucleus by a straight line that is fitted to the measured shifts of 26 sites. It spreads the shifts of Eu(II) about half as widely again as they are measured. For Eu(III) it has held only in oxides and a fluoride. Beside Cl and Br, r²SCAN left that ion partly divalent, and its shift 4 mm/s too low. We haven't compared this nucleus's calculated couplings with measured ones.", "Spin–orbit coupling is left out, which can move the gradients at and beside Eu. In our tests it moved some heavy elements' by next to nothing, and Bi's in Bi₂Se₃ by over half.", "The gradients are those of the magnetic state, whose order, uneven filling of the orbitals or slight distortion can give a site a gradient or an asymmetry that the structure's symmetry forbids.", "In a metal, Eu that is really trivalent or of intermediate valence can come out too nearly divalent, with a shift that is several mm/s too low.", "The remaining notes are on the crystal's structure and ground state.", "r²SCAN puts Eu's filled 4f levels too high, which narrows the gap of a compound of divalent Eu or closes it, and its volume can be 5% too small.", "r²SCAN can choose the wrong magnetic order in a metal."], "values": {"sites": {"Eu": {"isomer_shift_mm_per_s": -6.7, "quadrupole_coupling_mm_per_s": 2.89, "Vzz_1e21_V_per_m2": 2.3, "asymmetry": 0, "Vzz_axis": "along c"}}}, "structure": {"cell": {"a": 4.026, "c": 13.273}, "sites": [["Li", "2a", 0, 0, 0], ["Eu", "4e", 0, 0, 0.3428]], "relaxed_in": "r²SCAN", "starting_structure": "a calculated one from the Alexandria database"}, "ground_state": {"method": "r²SCAN", "program": "dft", "energy_above_hull_meV_per_atom": 9, "magnetic_order": "antiferromagnetic"}, "notes_on_the_results": {"notes": ["No hyperfine field is given, since in our tests at Eu and Gd its contact part was 3 to 8 times the whole measured field."]}, "run_times": {"this_property": ["r²SCAN single point with electric field gradients, 2 runs (6 atoms, spin-polarised): 30 s (1,800 k-points) and 31 s (864 k-points) on 16 vCPUs (Intel Xeon)."]}}